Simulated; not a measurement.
{"formula": "Cr4Mn", "space_group": "C2/m", "property": "Bader charges", "method": {"name": "r²SCAN, with Bader's analysis of the density", "program": "our DFT code", "known_error": "In our tests on over 100 crystals, our DFT code's and VASP's mean charges of an element differed by 0.01 e in the median, and by about 0.3 e at most, in perchlorates, where our DFT code's match a calculation with all the electrons."}, "notes": ["A Bader charge is not an oxidation state: in a salt it's usually smaller, and in an alloy it also counts how the atoms share the space.", "Our own script averages the atoms' charges, and gives any maximum of the density on a bond between two like atoms of a non-metal or metalloid to those atoms.", "Electrons between the atoms, as in an electride, count as an atom's unless the density has a maximum there.", "The remaining notes are on the crystal's structure and ground state.", "Another structure of this formula, one from Alexandria in space group I4/m, lies 13 meV per atom below the crystal.", "r²SCAN puts the magnetic metals Cr, Fe and Co too low in energy beside many of their compounds, so one that has been made can seem unstable, most of all where that element is among its competing phases.", "r²SCAN can give a metal moments that are too large, or that the real one lacks, and can choose the wrong order.", "r²SCAN's large moments on Cr made several metals' volumes over 5% too large in our tests."], "values": {"mean_charges_e": {"Cr": 0.02, "Mn": -0.1}, "mean_basin_volumes_Å3": {"Cr": 13.4, "Mn": 13.7}}, "structure": {"cell": {"a": 12.408, "b": 4.207, "c": 2.599, "beta": 96.67}, "sites": [["Cr", "4i", 0.2012, 0, 0.8061], ["Cr", "4i", 0.3998, 0, 0.5948], ["Mn", "2a", 0, 0, 0]], "relaxed_in": "r²SCAN", "starting_structure": "a calculated one from the Alexandria database"}, "ground_state": {"method": "r²SCAN", "program": "our DFT code", "energy_above_hull_meV_per_atom": 48, "magnetic_order": "antiferromagnetic"}, "run_times": {"this_property": ["Our DFT code, r²SCAN single point with Bader charges (10 atoms, 768 k-points, spin-polarised): 1.7 min on 16 vCPUs (AMD EPYC)."]}}